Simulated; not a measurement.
{"formula": "PdPtCuAl", "space_group": "F-43m", "property": "plasma frequency and Fermi velocity", "method": {"name": "r²SCAN", "program": "The DFT code and BoltzTraP2 26.3.1", "known_error": "In our tests on 28 metals, its plasma frequencies missed the measured ones by 13% in the median and were mostly too high, most of all in the magnets Fe and FeSn, at 1.7 and 2.6 times the measured."}, "notes": ["BoltzTraP2 interpolated the bands from 145 irreducible k-points. The sums over the Fermi surface are at 300 K, without spin–orbit coupling. The plasma frequency is Drude's, unscreened. All electrons are taken to have one mean free path λ, which isn't calculated. Correlations that make electrons heavier are left out."], "structure": {"cell": {"a": 6.023}, "sites": [["Pd", "4a", 0, 0, 0], ["Pt", "4b", 0.5, 0.5, 0.5], ["Cu", "4c", 0.25, 0.25, 0.25], ["Al", "4d", 0.75, 0.75, 0.75]], "relaxed_in": "r²SCAN", "starting_structure": "a calculated one from the Alexandria database"}, "values": {"plasma_frequency_eV": 7.04, "rms_fermi_velocity_1e5_m_per_s": 8.25, "resistivity_times_mean_free_path_1e-16_ohm_m2": 8.81}, "ground_state": {"method": "r²SCAN", "program": "dft", "energy_above_hull_meV_per_atom": 6, "magnetic_order": "none"}, "notes_on_the_results": {"notes": ["On their own k-mesh, these sums have 0.38 states per eV and atom at the Fermi level."]}, "run_times": {"this_property": ["r²SCAN single point with band energies, 3 runs (4 atoms, 9×9×9 k-mesh): from 7 s (bands at 56 k-points) to 18 s (bands at 320 k-points) on 4 vCPUs (AMD EPYC), summing to 34 s.", "BoltzTraP2, band interpolation and Boltzmann transport, 2 runs (4 atoms, 3 bands): 7 s (56 irreducible k-points) and 7 s (145 irreducible k-points) on 4 vCPUs (AMD EPYC).", "Together these used 3.2 vCPU-minutes."]}}